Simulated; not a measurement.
{"formula": "Cu2FeIrO4", "space_group": "P-3m1", "property": "band gap", "method": {"name": "HSE06, without phonons or spin–orbit coupling, but for the values that name the coupling", "program": "dft", "known_error": "In our tests on 44 magnetic insulators of 3d metals, HSE06 missed the measured gap, mostly an edge of absorption, by 0.7 eV on average, and was usually too wide."}, "notes": ["Whether the gap is direct is judged in the zone of the magnetic cell, which is 4 times as large as the crystal's primitive cell and folds its bands.", "That is with the moments along c, and is only an estimate, since a magnet's band edges may be other states in the two methods.", "The remaining notes are on the crystal's structure and ground state.", "r²SCAN binds monovalent Cu in oxides too weakly against divalent Cu and the metal, by about 0.1 eV for each Cu atom in our test against measurement. So it makes Cu₂O unstable against CuO and Cu, though the real one is stable.", "r²SCAN+U can choose the wrong magnetic order, or give one to a crystal that really has none."], "caution": "The crystal's structure or ground state is in some doubt; see the notes after the results.", "structure": {"cell": {"a": 3.12, "c": 11.278}, "sites": [["Cu", "2d", "1/3", "2/3", 0.2493], ["Fe", "1a", 0, 0, 0], ["Ir", "1b", 0, 0, 0.5], ["O", "2d", "1/3", "2/3", 0.0878], ["O", "2d", "1/3", "2/3", 0.4124]], "relaxed_in": "r²SCAN+U (U = 2.5 eV on Fe)", "starting_structure": "a calculated one from the Open Quantum Materials Database"}, "values": {"band_gap_eV": 1.57, "gap_type": "indirect, but nearly direct", "least_direct_gap_eV": 1.58, "band_gap_with_spin_orbit_eV": 1.43, "sizes_of_the_largest_moments_within_atomic_spheres_μB": {"Fe": 4.07}}, "ground_state": {"method": "r²SCAN+U", "program": "dft", "energy_above_hull_meV_per_atom": 114, "band_gap_eV": 0.75, "band_gap_with_spin_orbit_eV": 0.61, "magnetic_order": "antiferromagnetic"}, "notes_on_the_results": {"notes": ["The gap with spin–orbit coupling is HSE06's, less the 0.14 eV that the coupling takes from the gap in r²SCAN+U on this structure.", "The remaining notes are on the crystal's structure and ground state.", "In its magnetic order, a distortion shifts atoms by up to 0.01 Å, which is averaged out in the structure that is given.", "The ground state's band edges weren't searched for again with spin–orbit coupling, so its gap with that may be too wide."]}, "run_times": {"this_property": ["HSE06 single point with band energies (32 atoms, 25 k-points, bands at 9 k-points, spin-polarised): 2.6 min on 32 vCPUs (Intel Xeon)."]}}